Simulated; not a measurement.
{"material": "amorphous SiO₂/largely crystalline HfO₂ with an oxide layer of 50% B and 50% Ca", "family": "dipole layers between amorphous silica and largely crystalline hafnia", "design": {"dopant": "Ca", "codopant": "B", "share": 50}, "added_cations_1e14_per_cm2": {"B": 3.63, "Ca": 3.63}, "method": "Learned potentials made this structure. NEP89 quenched the two films, and PET-MAD relaxed them, and then, with every mass set to 25 u, melted the middle of the stack at 5000 K, held it at 3200 K for 4.5 ps, cooled it to 1400 K in 9 ps and then to 100 K, and relaxed it. r²SCAN at 500 eV (PAW, Γ point, dipole correction) then relaxed it for up to 12 steps, towards 0.12 eV/Å. Atoms tagged 0 stayed where the potentials put them, and those tagged 2 moved as one body. The undoped stacks' and crystalline oxides' values were calculated beforehand in the DFT code, with the same PAW files. A threshold shift is the vacuum step of a blank, which is the same stack with a layer of HfO₂, less this stack's.", "check_against_measurements": "This method missed its check: for six elements, differences between mean shifts were 0.32 V off, where 0.25 was allowed and predicting no change gives 0.44. That supports a large change's direction, and not its size. The other quantities are unchecked. No measured shift was compared for B. No measured shift was compared for Ca.", "limits": "There is no silicon channel, gate metal or fixed charge, and the layer was put at the interface by hand. The potentials have no explicit long-range electrostatics. PET-MAD's energies favour large dipoles more than r²SCAN's do, so it probably exaggerates differences between layers. The slab's free faces can set its gap. The melt's height is fixed by an assumed volume for each oxide, which the added thickness mostly repeats.", "note": "This is one small glass. Its step scatters from glass to glass by 0.6 to 1.2 V, depending on the layer, so only the mean of many is a prediction. A state's shares are as the DFT code divides it among the atoms, and another division would give other shares.", "zero_of_the_shifts": "The blank only adds HfO₂ to HfO₂, which should shift nothing, yet its vacuum step lies 0.26 ± 0.05 V from that of the stack with no layer, for an unknown cause. So the zero of these shifts is unsure by about that much, and those from the blank were mostly more negative than the measured ones.", "threshold_shift_of_all_cells_V": {"mean": -0.657, "standard_error": 0.076, "cells": 128, "mean_from_the_stack_with_no_layer": -0.392}, "r2SCAN": {"vacuum_step_hafnia_less_silica_eV": -1.489, "slab_gap_eV": 3.698, "highest_filled_state_shares": {"O": 0.94, "Si": 0.04, "Hf": 0.0, "B": 0.0, "Ca": 0.02}, "lowest_empty_state_shares": {"O": 0.43, "Si": 0.0, "Hf": 0.55, "B": 0.01, "Ca": 0.01}, "threshold_shift_V": 0.462, "largest_force_left_eV_per_angstrom": 0.222, "dopants": {"B": {"effective_coordination_number": 2.72, "oxygen_bond_angstrom": 1.354, "share_of_its_oxygens_on_Si": 0.1, "share_of_its_oxygens_on_Hf": 0.7}, "Ca": {"effective_coordination_number": 5.22, "oxygen_bond_angstrom": 2.379, "share_of_its_oxygens_on_Si": 0.48, "share_of_its_oxygens_on_Hf": 0.43}}, "Si_O_Si_bridges": 44, "oxygens_on_one_Si": 8, "O_O_bonds": 0}, "structure_from_the_learned_potentials": {"cell_angstrom": [10.5, 10.5, 29.0], "elements": "O Si O Si O O O O O O Si O Si O O O O Si O Si O O O Si O O Si O O O O Si Si Si O O Si O Si O O O O O O O Si Si Si O Si O Si Si O Si O O O O Si O Si Si O O O O O O Si O O Hf O O O O O O O Hf O O Hf O O Hf Hf Hf Hf O O O O O Hf O O O O O Hf O Hf Hf Hf O Hf O Hf Hf O O O Hf O Hf Hf O O O O Hf O O O O O O Hf O O Hf O O Hf O O Hf Hf O O O B O O Ca O B B Ca Ca O O Ca O O O B O O", "tags": "100011000101101101011011100110011111000111001110001001111000010000000100112112122211122211122211212112212121122112112112212212222112221121122211111111111111111111", "positions_angstrom": [[0.987, 3.936, 9.831], [8.499, 0.38, 6.633], [6.005, 5.307, 8.226], [9.253, 5.872, 7.168], [8.759, 1.149, 11.939], [6.929, 3.761, 10.112], [2.183, 1.842, 8.414], [8.112, 10.235, 8.076], [0.698, 2.908, 6.494], [6.247, 8.904, 9.347], [9.8, 2.844, 7.341], [9.289, 5.407, 10.333], [1.041, 2.297, 9.5], [5.594, 0.103, 7.607], [2.558, 3.669, 12.034], [2.87, 9.62, 14.642], [1.512, 9.627, 8.083], [6.506, 8.338, 10.811], [10.091, 1.973, 8.677], [8.899, 6.912, 9.995], [4.307, 3.899, 9.936], [7.318, 10.379, 5.621], [6.777, 0.849, 10.07], [3.933, 4.409, 11.438], [8.175, 3.059, 13.645], [7.854, 5.862, 6.336], [1.434, 7.113, 6.319], [0.648, 8.415, 13.15], [2.856, 8.277, 10.084], [1.994, 0.681, 6.054], [9.397, 4.352, 7.707], [10.34, 7.302, 12.294], [2.051, 8.348, 14.04], [1.85, 2.233, 12.42], [9.74, 3.625, 11.75], [7.314, 9.405, 11.726], [5.011, 2.874, 6.418], [5.503, 6.865, 6.118], [4.252, 7.87, 6.126], [7.381, 6.987, 10.617], [0.694, 5.933, 11.896], [1.414, 1.604, 10.936], [9.069, 6.907, 8.432], [4.816, 9.271, 5.41], [9.851, 7.912, 10.843], [5.115, 8.046, 11.571], [7.267, 0.578, 11.609], [2.5, 8.381, 8.474], [2.096, 2.129, 6.81], [8.59, 2.023, 6.611], [3.562, 7.514, 11.362], [5.71, 4.23, 5.837], [5.738, 3.947, 9.102], [0.108, 4.708, 10.954], [5.171, 4.327, 12.464], [9.371, 2.426, 12.78], [3.5, 5.954, 11.12], [1.685, 7.072, 7.939], [0.053, 6.23, 6.2], [9.991, 10.393, 6.327], [1.025, 9.971, 6.553], [6.175, 0.944, 12.71], [6.66, 10.376, 8.789], [6.28, 5.552, 6.625], [3.852, 8.416, 7.593], [5.303, 1.534, 5.536], [3.381, 3.003, 6.384], [5.571, 2.79, 7.963], [1.128, 8.597, 5.724], [3.055, 7.803, 12.879], [5.718, 0.02, 5.984], [2.946, 6.941, 5.633], [1.685, 2.65, 18.653], [1.119, 9.595, 18.069], [6.362, 9.139, 21.77], [9.142, 7.036, 15.444], [1.109, 5.722, 19.877], [6.36, 3.892, 21.771], [9.929, 0.14, 17.317], [8.112, 3.566, 23.582], [8.112, 8.818, 23.583], [4.61, 5.007, 22.065], [1.328, 10.411, 19.786], [7.919, 10.302, 19.919], [1.244, 3.065, 16.764], [9.861, 9.14, 21.767], [1.118, 1.124, 23.53], [8.11, 10.255, 22.057], [3.142, 1.011, 15.3], [2.924, 1.388, 19.453], [8.074, 3.841, 17.917], [9.864, 1.166, 21.576], [4.612, 1.124, 23.529], [2.858, 3.894, 21.772], [9.542, 2.524, 16.968], [7.891, 0.839, 16.343], [4.612, 10.254, 22.058], [4.911, 7.582, 19.214], [1.109, 3.564, 23.59], [9.656, 5.24, 17.791], [2.541, 8.148, 18.46], [6.361, 6.417, 21.58], [2.86, 7.67, 23.161], [7.947, 7.473, 19.11], [2.86, 2.417, 23.157], [4.578, 3.954, 17.515], [9.861, 2.42, 23.158], [4.606, 2.406, 18.867], [0.242, 6.433, 16.327], [1.106, 8.817, 23.584], [1.111, 5.005, 22.064], [9.703, 6.427, 19.435], [5.572, 0.938, 15.46], [2.863, 1.17, 21.57], [6.095, 10.2, 17.896], [2.981, 6.359, 19.412], [4.607, 3.564, 23.585], [6.402, 6.27, 19.523], [4.429, 9.176, 18.15], [9.864, 3.889, 21.771], [8.104, 1.127, 23.527], [3.047, 5.163, 17.838], [1.117, 6.377, 23.534], [1.11, 10.256, 22.056], [10.456, 7.857, 18.014], [2.866, 6.42, 21.577], [2.859, 9.145, 21.775], [9.86, 6.416, 21.58], [8.113, 6.376, 23.535], [0.846, 4.686, 15.749], [6.433, 0.969, 19.489], [6.359, 1.167, 21.571], [4.612, 8.814, 23.583], [6.362, 7.668, 23.162], [6.539, 2.824, 16.574], [8.171, 5.053, 19.901], [9.861, 7.672, 23.159], [4.61, 5.161, 19.965], [4.899, 5.49, 15.794], [6.359, 2.419, 23.155], [8.113, 5.006, 22.062], [4.611, 6.374, 23.539], [1.645, 7.482, 15.348], [7.64, 2.469, 19.126], [6.634, 1.498, 16.166], [0.428, 2.141, 13.277], [2.973, 1.568, 13.402], [8.161, 9.238, 17.829], [4.805, 7.956, 16.361], [8.401, 7.34, 14.311], [4.844, 6.715, 16.054], [5.911, 2.808, 13.889], [5.77, 9.48, 13.858], [7.254, 7.984, 14.362], [3.396, 2.88, 16.245], [7.473, 4.775, 11.857], [1.321, 1.361, 15.81], [6.39, 5.002, 17.927], [2.954, 0.109, 17.607], [9.165, 1.198, 16.863], [4.491, 10.408, 19.901], [8.984, 6.849, 13.094]]}, "structure_after_r2SCAN": {"cell_angstrom": [10.5, 10.5, 29.0], "elements": "O Si O Si O O O O O O Si O Si O O O O Si O Si O O O Si O O Si O O O O Si Si Si O O Si O Si O O O O O O O Si Si Si O Si O Si Si O Si O O O O Si O Si Si O O O O O O Si O O Hf O O O O O O O Hf O O Hf O O Hf Hf Hf Hf O O O O O Hf O O O O O Hf O Hf Hf Hf O Hf O Hf Hf O O O Hf O Hf Hf O O O O Hf O O O O O O Hf O O Hf O O Hf O O Hf Hf O O O B O O Ca O B B Ca Ca O O Ca O O O B O O", "tags": "100011000101101101011011100110011111000111001110001001111000010000000100112112122211122211122211212112212121122112112112212212222112221121122211111111111111111111", "positions_angstrom": [[0.986, 3.847, 9.92], [8.499, 0.38, 6.633], [6.005, 5.307, 8.226], [9.253, 5.872, 7.168], [8.689, 0.968, 12.008], [6.935, 3.727, 10.088], [2.183, 1.842, 8.414], [8.112, 10.235, 8.076], [0.698, 2.908, 6.494], [6.22, 8.888, 9.318], [9.8, 2.844, 7.341], [9.232, 5.309, 10.298], [1.026, 2.232, 9.496], [5.594, 0.103, 7.607], [2.648, 3.351, 12.084], [2.736, 8.945, 14.822], [1.512, 9.627, 8.083], [6.421, 8.228, 10.743], [10.091, 1.973, 8.677], [8.847, 6.817, 9.981], [4.312, 3.792, 9.92], [7.318, 10.379, 5.621], [6.747, 0.786, 10.116], [3.907, 4.23, 11.43], [8.088, 2.941, 13.645], [7.854, 5.862, 6.336], [1.434, 7.113, 6.319], [0.492, 8.154, 13.254], [2.831, 8.178, 10.071], [1.994, 0.681, 6.054], [9.397, 4.352, 7.707], [10.184, 7.112, 12.329], [1.909, 7.811, 14.032], [1.783, 1.974, 12.377], [9.578, 3.45, 11.675], [7.179, 9.269, 11.743], [5.011, 2.874, 6.418], [5.503, 6.865, 6.118], [4.252, 7.87, 6.126], [7.316, 6.897, 10.546], [0.536, 5.73, 11.996], [1.334, 1.435, 10.878], [9.069, 6.907, 8.432], [4.816, 9.271, 5.41], [9.787, 7.779, 10.889], [5.044, 7.841, 11.51], [7.186, 0.46, 11.657], [2.5, 8.381, 8.474], [2.096, 2.129, 6.81], [8.59, 2.023, 6.611], [3.482, 7.31, 11.295], [5.71, 4.23, 5.837], [5.738, 3.947, 9.102], [-0.012, 4.559, 10.97], [5.158, 4.226, 12.442], [9.283, 2.295, 12.783], [3.377, 5.746, 11.085], [1.685, 7.072, 7.939], [0.053, 6.23, 6.2], [9.991, 10.393, 6.327], [1.025, 9.971, 6.553], [6.103, 0.814, 12.766], [6.66, 10.376, 8.789], [6.28, 5.552, 6.625], [3.852, 8.416, 7.593], [5.303, 1.534, 5.536], [3.381, 3.003, 6.384], [5.571, 2.79, 7.963], [1.128, 8.597, 5.724], [2.91, 7.552, 12.778], [5.718, 0.02, 5.984], [2.946, 6.941, 5.633], [1.33, 1.808, 18.507], [0.714, 8.774, 17.783], [5.968, 8.153, 21.456], [8.989, 6.398, 15.356], [0.714, 4.854, 19.571], [5.965, 2.906, 21.457], [9.514, -0.744, 16.978], [7.718, 2.58, 23.268], [7.718, 7.832, 23.269], [4.216, 4.021, 21.751], [0.91, 9.484, 19.523], [7.559, 9.329, 19.636], [0.871, 2.306, 16.628], [9.466, 8.154, 21.452], [0.724, 0.138, 23.216], [7.716, 9.269, 21.743], [2.875, 0.411, 15.159], [2.568, 0.481, 19.186], [7.723, 2.999, 17.721], [9.47, 0.18, 21.262], [4.218, 0.138, 23.215], [2.464, 2.907, 21.458], [9.196, 1.672, 16.797], [7.498, 0.083, 16.072], [4.218, 9.268, 21.744], [4.457, 6.724, 19.032], [0.715, 2.578, 23.276], [9.354, 4.385, 17.516], [2.142, 7.271, 18.083], [5.967, 5.43, 21.266], [2.466, 6.684, 22.847], [7.554, 6.598, 18.684], [2.466, 1.431, 22.843], [4.208, 3.171, 17.527], [9.467, 1.434, 22.844], [4.261, 1.482, 18.669], [0.106, 5.629, 16.146], [0.712, 7.831, 23.27], [0.717, 4.019, 21.75], [9.322, 5.581, 19.137], [5.167, 0.281, 15.322], [2.469, 0.184, 21.255], [5.735, 9.202, 17.547], [2.568, 5.537, 19.121], [4.212, 2.578, 23.271], [6.028, 5.489, 19.22], [4.026, 8.269, 17.834], [9.47, 2.903, 21.457], [7.71, 0.141, 23.213], [2.592, 4.398, 17.521], [0.723, 5.391, 23.219], [0.716, 9.27, 21.742], [10.115, 7.02, 17.814], [2.471, 5.434, 21.263], [2.465, 8.159, 21.461], [9.466, 5.43, 21.266], [7.719, 5.39, 23.221], [0.538, 3.888, 15.497], [6.108, -0.043, 19.166], [5.965, 0.181, 21.257], [4.218, 7.828, 23.269], [5.968, 6.682, 22.848], [6.24, 2.122, 16.33], [7.779, 4.18, 19.597], [9.467, 6.686, 22.845], [4.198, 4.2, 19.56], [4.575, 4.454, 15.469], [5.965, 1.433, 22.841], [7.719, 4.02, 21.748], [4.217, 5.388, 23.225], [1.468, 6.699, 15.126], [7.222, 1.555, 18.826], [6.28, 0.798, 15.946], [0.357, 2.033, 13.218], [2.759, 1.035, 13.279], [7.743, 8.178, 17.048], [4.526, 6.878, 16.187], [8.292, 7.006, 14.342], [4.52, 5.668, 15.8], [5.742, 2.695, 13.976], [5.738, 9.19, 13.73], [7.25, 7.792, 14.617], [3.019, 2.138, 16.219], [7.412, 4.643, 11.887], [1.002, 0.645, 15.628], [6.033, 4.213, 17.66], [2.578, -0.715, 17.428], [8.789, 0.366, 16.621], [4.141, 9.45, 19.593], [8.753, 6.703, 13.035]]}, "run_times": ["melt and quench of 2 cells with the learned potential PET-MAD, 64 runs (162 atoms): 2,116 to 6,489 s each on 4 vCPUs (AMD EPYC, Intel Xeon).", "r²SCAN relaxation, 128 runs (162 atoms): 113 to 1,052 s each on 16 vCPUs (AMD EPYC, Intel Xeon).", "HSE06 single point, 4 runs (162 atoms): 430 to 796 s each on 16 vCPUs (AMD EPYC, Intel Xeon)."]}